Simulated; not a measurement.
{"formula": "Mg2SnSiAs4", "space_group": "I-4", "property": "point defect", "of": {"defect": "Al on Si's site"}, "method": {"name": "r²SCAN+rVV10 supercell at one k-point, searched from several starting structures in PBEsol, corrected for its size, and set against HSE06's band edges", "program": "VASP 6.6.1, with our DFT code for the band edges and the permittivity, and pydefect 0.10.1 for the correction", "known_error": "Twenty-four acceptors' levels were 0.26 eV from measured ones on average, and mostly too deep; formation energies were 0.5 eV off for Schottky and Frenkel pairs, nearly all in halides, and a like calculation of neutral oxygen vacancies was 0.8 eV off."}, "notes": ["Charges from +1 to −1 were calculated, in a supercell of 48 atoms whose images lie 11.0 Å apart. There, at one mean-value k-point, away from Γ, VASP relaxed nine defect structures with PBEsol, and then, with r²SCAN+rVV10, the best at each charge that the defect held. A relaxation stops, often at its first step in the second functional, once it is predicted to gain under 4 meV more in the first or 8 meV in the second, and that gain is counted. One that runs out of steps may have up to 50 meV left. The size correction (after Kumagai and Oba) uses a static permittivity of 11.3 to 11.8 by axis.", "The remaining notes are on the crystal's structure and ground state.", "The gap in r²SCAN+rVV10 is typically 20 to 30% too narrow, by our tests."], "caution": "Some of these results are doubtful; see the notes after them.", "values": {"host_band_gap_eV": 1.89, "stable_charges": [0, -1], "transition_levels": [{"charges": "0/-1", "above_valence_band_eV": 0.07, "below_conduction_band_eV": 1.82, "kind": "probably a shallow acceptor"}], "formation_energy_with_fermi_level_at_valence_band_top_eV": {"+1": 1.27, "0": 1.21, "-1": 1.27}, "formation_energy_with_fermi_level_in_mid_gap_eV": 0.33, "growth_for_these_energies": {"favours_the_defect": "most", "chemical_potentials_from_elements_at_0_K_eV": {"Al": -1.15, "Si": -0.26}, "in_equilibrium_with": ["solid MgSiAs₂ from the Materials Project", "solid AlAs from the Materials Project", "solid Mg₃As₂ from the Materials Project", "solid MgAs₄ from the Materials Project"]}, "unpaired_electrons": {"0": 1, "-1": 0}}, "structure": {"cell": {"a": 5.979, "c": 11.294}, "sites": [["Mg", "2a", 0, 0, 0], ["Mg", "2c", 0, 0.5, 0.25], ["Sn", "2b", 0, 0, 0.5], ["Si", "2d", 0, 0.5, 0.75], ["As", "8g", 0.2297, 0.268, 0.8665]], "relaxed_in": "r²SCAN+rVV10", "starting_structure": "a calculated one from the Open Quantum Materials Database"}, "ground_state": {"method": "r²SCAN+rVV10", "program": "our DFT code", "energy_above_hull_meV_per_atom": 3, "magnetic_order": "none"}, "notes_on_the_results": {"notes": ["Aligned by the mean electrostatic potential, HSE06's valence-band top lies 0.19 eV below r²SCAN+rVV10's, and its conduction-band bottom 0.12 eV above r²SCAN+rVV10's, whose gap is 1.58 eV with the supercell's settings. These values leave out spin–orbit coupling, which narrows the ground state's gap by 0.06 eV. Unless it is said below, a deep level stays put while those edges move, so its depth changes by that edge's shift.", "No positive state was found to be stable in the gap (though the crossing (+1/0) lies only 0.07 eV inside the valence band). At a charge of 0 the hole has a wide orbital made of the band's own states, so that hole's energy is counted from the valence-band top, and moves with it from r²SCAN to HSE06.", "At a charge of −1, it has 4 As at 2.43 Å, where Si had 4 As at 2.35 Å. At a charge of 0, with one unpaired electron, it has 4 As at 2.42 to 2.45 Å, where Si had 4 As at 2.35 Å.", "At a charge of +1 it or the atoms near it can rearrange, but the best such structure that was found misses being stable by 0.07 eV where it comes nearest: it has 4 As at 2.36 to 2.48 Å, where Si had 4 As at 2.35 Å, and lies 0.4 Å off the site, and 2 As atoms have moved 0.7 to 0.8 Å off their sites, and two As have formed a bond of 2.64 Å.", "These energies put the crystal 3 meV per atom above its competing phases of other formulas, which is within the functional's error, so it is taken as level with them, which narrows the chemical potentials' range or fixes them.", "With the Fermi level less than 0.62 eV below the conduction-band bottom its energy is below zero, so it would form until it had pushed the Fermi level back.", "The level (0/−1) is probably shallow, since nearly all of its depth is the correction for the cell's size. Only the nearest neighbours are listed, so longer bonds may be left out."]}, "run_times": {"this_property": ["Our DFT code, r²SCAN single point, 2 runs (8 atoms): 8 s (4×4×4 k-mesh) and 13 s (200 k-points) on 4 vCPUs (AMD EPYC).", "Our DFT code, r²SCAN single point with band energies, 2 runs (8 atoms, 4×4×4 k-mesh): 10 s (bands at 18 k-points) and 19 s (bands at 62 k-points) on 4 vCPUs (AMD EPYC).", "Our DFT code, HSE06 single point with band energies (8 atoms, 4×4×4 k-mesh, bands at 3 k-points): 59 s on 16 vCPUs (AMD EPYC).", "Our DFT code, r²SCAN single point with band energies (8 atoms, 5×5×5 k-mesh, bands at 4 k-points): 9 s on 4 vCPUs (AMD EPYC).", "Our DFT code, r²SCAN DFPT Γ-point phonons, permittivity and Born charges with their ground state (8 atoms, 75 k-points, 7×7×7 k-mesh for the density and further k-points of its own for the field's response): 69 s on 16 vCPUs (AMD EPYC).", "pydefect, finite-size charge corrections, 9 runs: 2 to 3 s each on 4 vCPUs (AMD EPYC), summing to 20 s.", "Its runs, timed or not, include those on the perfect crystal, and any on an element, but not those behind its hull of competing phases."]}}